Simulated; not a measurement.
{"formula": "Pd2ZrIn", "space_group": "Fm-3m", "property": "relaxed structure and ground state", "method": {"name": "PBE+D3", "program": "dft", "in_general": "The crystal is relaxed with density functional theory in a plane-wave PAW code, using PBE+D3, with spin. That is PBE, a GGA functional, with the D3(BJ) correction for dispersion forces. DFT starts from a learned potential's guess (PET-MAD or PET-OMat) where that lies near the starting structure, and from the starting structure too where the guess goes far. A few collinear magnetic orders are tried wherever a moment survives, and the relaxation keeps the starting symmetry unless such an order lowers it. All this is at 0 K, for perfectly ordered crystals, without zero-point energy, spin–orbit coupling or a Hubbard U."}, "values": {"volume_Å3_per_atom": 17.53, "density_g_per_cm3": 9.92, "formation_energy_eV_per_atom": -0.721, "band_gap_eV": 0.0, "magnetic_order": "none"}, "structure": {"cell": {"a": 6.546}, "sites": [["Pd", "8c", 0.25, 0.25, 0.25], ["Zr", "4a", 0, 0, 0], ["In", "4b", 0.5, 0.5, 0.5]], "relaxed_in": "PBE+D3", "starting_structure": "a calculated one from the Materials Cloud three-dimensional crystals database, as copied in the data set Massive Atomic Diversity", "before_relaxation": {"space_group": "Fm-3m", "cell": {"a": 6.531}, "sites": [["Pd", "8c", 0.25, 0.25, 0.25], ["Zr", "4a", 0, 0, 0], ["In", "4b", 0.5, 0.5, 0.5]]}}, "notes_on_the_results": {"notes": ["Relaxed Pd₂ZrIn: space group Fm-3m, 4 atoms in the primitive cell, 17.53 Å³ per atom, 9.92 g/cm³", "Neighbours: Pd has 4 Zr at 2.83 Å, 4 In at 2.83 Å and 6 Pd at 3.27 Å. Zr has 8 Pd at 2.83 Å and 6 In at 3.27 Å. In has 8 Pd at 2.83 Å and 6 Zr at 3.27 Å.", "Formation energy: −0.721 eV per atom, from fcc Pd (space group Fm-3m), hcp Zr (space group P6_3/mmc) and fcc In (space group Fm-3m, not its usual form).", "Magnetism: no moments. No lower state came from starting with parallel or opposed spins.", "Band gap (PBE+D3): none, so it is a metal. The density of states at the Fermi level, averaged over about 0.1 eV, is 0.69 per eV per atom."]}, "run_times": {"this_calculation": ["PBE+D3 single point, 8 runs: from 2 s (4 atoms, 432 k-points, light settings) to 6 s (8 atoms, 256 k-points, spin-polarised, light settings) on 4 vCPUs (AMD EPYC), summing to 28 s.", "PBE+D3 relaxation, 2 runs (4 atoms): 4 s (8×8×8 k-mesh, 5 steps) and 7 s (14×14×14 k-mesh, 4 steps) on 4 vCPUs (AMD EPYC).", "PBE+D3 single point with band energies (4 atoms, 9×9×9 k-mesh, bands at 108 k-points): 4 s on 4 vCPUs (AMD EPYC).", "s-dftd3, D3 dispersion energies at several volumes (4 atoms): 1 s on 4 vCPUs (AMD EPYC).", "Together these used 2.9 vCPU-minutes."]}}